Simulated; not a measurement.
{"property": "migration barrier of a dopant or an impurity", "host": "Ga2O3", "host_structure": "β-phase", "guest": "Ni", "defect": "interstitial Ni", "charge": 2, "unpaired_electrons": 2, "choice_of_charge": "A rough first look in r²SCAN tried the charges +2, +1 and 0. This one was taken as the lowest of those over part of the gap. It needn't be the stable one at a given Fermi level.", "definition": "The highest point of the lowest path that was found on which the guest can travel without end in at least one direction, counted from the defect's lowest form (a form is a relaxed local minimum), at a fixed charge and spin. As for diffusion in equilibrium, the path needn't pass through that form, though a guest that starts there has to get out of it first. The guest may take a host atom's site while that atom stays beside it (within 3.3 Å for the lowest form, unless the path has a lower one, and about 4.5 Å on the way, or 0.3 Å more in the larger cell). It leaves out the energy to form the defect, and any trapping at others.", "method": "Plane-wave PAW DFT in our DFT code, on the host's r²SCAN lattice, with the supercell fixed and all atoms free. Forms were relaxed from many starts and joined by climbing-image elastic bands, in r²SCAN at 420 eV, in 90 sites with one mean-value k-point. The search then went on from its low forms and hops in 240 sites with one mean-value k-point. In all it took 333 relaxations and 295 bands in r²SCAN. r²SCAN's barrier is from single points on the deciding structures, at 520 eV with 2×2×2 k-points. HSE06's adds to each of those the change from r²SCAN to HSE06 in the 90-site cell, where both relaxed the forms and the bands. HSE06 had no search of its own. The number of unpaired electrons was held, and a path on which it changes could be lower. A charged cell has a uniform background, and no correction, which would nearly cancel in a barrier. There is no zero-point, thermal, spin–orbit or added dispersion term.", "known_errors": "Against measured barriers of interstitials, r²SCAN missed 13 in covalent semiconductors, mostly silicon, by 0.11 eV on average (at worst 0.75 too low); 5 of H, Li and He in TiO₂, SnO₂ and In₂O₃ by 0.42 eV on average (at worst 1.15 too low); and 10 loosely measured ones, most in nitrides, by 0.43 eV on average (at worst 1.15 too low). HSE06 did about as well. None was of a halogen or in HfO₂, ZrO₂ or Al₂O₃, and a measured barrier can include trapping or be along a harder direction. The search can miss a lower form or path. A second one, with other random starts and twice the effort, moved 3 of 97 barriers by over 0.1 eV. VASP, on the same structures, came within 0.02 eV of 18 r²SCAN barriers of closed-shell defects in hosts with a gap, on average, and 0.11 at worst.", "migration_barrier_eV": {"r2SCAN": 0.47, "HSE06": 0.58}, "r2SCAN_barrier_is_for_travel": "along [0 1 0]", "directions": {"about": "These are r²SCAN's as relaxed, and those by extent count from form A. Directions and planes are in the conventional cell, and stand for their equivalents, which together may span more dimensions than one path does. All but the lowest had a lighter search, and so are upper bounds.", "r2SCAN_barriers_by_extent_of_travel_eV": {"along [0 1 0]": 0.47, "in all three dimensions": 1.12}, "if_it_never_rests_on_a_host_site": {"r2SCAN_barrier_eV": 0.44, "from_a_form_whose_r2SCAN_energy_is_eV": 0.04, "which_is": "Ni between the sites. Nearest to the guest are 6 O at 1.91 to 2.22 Å and 1 Ga at 2.36 Å."}}, "path": {"about": "Structures and energies here are r²SCAN's as relaxed, before the final single points, and energies count from form A. A letter stands for all of a form's copies by symmetry, and a hop may be taken either way. Up to five of the lowest forms are listed, with those on the path. Other atoms than those named may lie well off their sites.", "forms": {"A": {"r2SCAN_energy_eV": 0.0, "is": "Ni 0.5 Å from a site of Ga, with a displaced Ga atom 2.4 Å from it. Nearest to the guest are 3 O at 1.89 to 1.96 Å and 1 O at 2.17 Å."}, "B": {"r2SCAN_energy_eV": 0.03, "is": "Ni 0.4 Å from a site of Ga, with a displaced Ga atom 2.4 Å from it. Nearest to the guest are 3 O at 1.88 to 1.98 Å and 2 O at 2.22 Å."}, "C": {"r2SCAN_energy_eV": 0.04, "is": "Ni between the sites. Nearest to the guest are 6 O at 1.91 to 2.22 Å and 1 Ga at 2.36 Å."}, "D": {"r2SCAN_energy_eV": 0.04, "is": "Ni between the sites. Nearest to the guest are 4 O at 1.87 to 1.99 Å."}, "E": {"r2SCAN_energy_eV": 0.12, "is": "Ni between the sites. Nearest to the guest are 5 O at 1.92 to 2.19 Å and 1 Ga at 2.39 Å."}, "F": {"r2SCAN_energy_eV": 0.26, "is": "Ni between the sites. Nearest to the guest are 4 O at 1.85 to 2.04 Å."}}, "hops": [{"hop": 1, "between": ["D", "F"], "largest_moves": "Ga by 1.1 Å and Ni by 0.5 Å", "r2SCAN_energies_along_it_eV": [0.04, 0.17, 0.43, 0.38, 0.26]}, {"hop": 2, "between": ["F", "F"], "largest_moves": "Ni by 1.7 Å", "r2SCAN_energies_along_it_eV": [0.26, 0.28, 0.47, 0.33, 0.26], "is_the_highest": true, "its_moments_or_occupations_change_on_the_way": true}], "a_sequence_of_hops_that_repeats": [1, 2, 1], "at_the_highest_saddle": "Nearest to the guest are 2 O at 1.84 Å and 2 O at 2.30 Å.", "r2SCAN_top_of_the_lowest_path_found_that_passes_through_A_as_relaxed_eV": 1.22}, "other_spins_with_energies_over_this_lowest_form": [{"unpaired_electrons": 0, "is_a_closed_shell": true, "lowest_form_eV": {"r2SCAN_in_the_smaller_cell": 0.54}, "top_of_its_path_eV": {"r2SCAN_in_the_smaller_cell": 1.42}}], "r2SCAN_as_relaxed_by_sites_in_the_supercell_eV": {"90": 0.54, "240": 0.47, "90, for the larger cell's form and saddle": 0.54}, "structures": {"about": "The cells are the host's r²SCAN ones. The atoms are those within 4.5 Å of the guest, in Å from it, as r²SCAN relaxed them. The saddle needn't lie beside the lowest form.", "space_group": "C2/m (12)", "conventional_cell_ang": [[12.255, 0.0, 0.0], [0.0, 3.039, 0.0], [-1.386, 0.0, 5.64]], "supercell_ang": [[13.641, 0.0, -5.64], [-2.772, 9.117, 11.281], [-2.772, -9.117, 11.281]], "lowest_form": ["Ni 0.00 0.00 0.00", "O 1.71 0.00 0.80", "O -0.13 -1.64 -1.06", "O -0.13 1.64 -1.06", "O -2.14 0.00 -0.33", "Ga -1.85 0.00 1.46", "O -0.76 -1.50 1.68", "O -0.76 1.50 1.68", "O 2.12 0.00 -2.00", "Ga 1.19 -1.56 -2.36", "Ga 1.19 1.56 -2.36", "Ga -2.06 -1.52 -1.69", "Ga -2.06 1.52 -1.69", "Ga -0.33 -3.05 0.37", "Ga -0.33 3.06 0.37", "Ga 2.62 -1.54 1.07", "Ga 2.62 1.54 1.07", "O -1.69 0.00 -2.84", "O 1.55 -3.01 0.77", "O 1.55 3.02 0.77", "O 0.82 0.00 3.66", "O -2.22 -3.01 -0.25", "O -2.22 3.01 -0.25", "Ga -0.14 -1.54 3.45", "Ga -0.14 1.54 3.45", "O -3.18 0.00 2.73", "O 3.91 -1.55 -0.27", "O 3.91 1.55 -0.27", "O 2.19 -3.05 -2.02", "O 2.19 3.06 -2.02", "Ga 4.00 0.00 -1.65", "O 0.69 -1.52 -4.10", "O 0.69 1.53 -4.10", "O 3.07 -1.53 2.84", "O 3.07 1.53 2.84"], "highest_saddle": ["Ni 0.00 0.00 0.00", "O -1.55 -0.84 0.55", "O 1.55 0.83 -0.55", "O -0.35 -0.56 -2.20", "O 0.35 0.56 2.20", "O -1.17 2.09 0.55", "O 1.17 -2.09 -0.55", "Ga -1.99 -0.80 -1.31", "Ga 1.99 0.80 1.31", "Ga -1.73 0.75 1.89", "Ga 1.73 -0.75 -1.89", "Ga -1.72 2.27 -1.21", "Ga 1.72 -2.27 1.21", "O -2.79 0.80 -1.49", "O 2.79 -0.80 1.49", "O -0.31 2.28 -2.43", "O 0.31 -2.28 2.43", "Ga 1.63 2.35 -1.81", "Ga -1.63 -2.35 1.81", "O 1.74 0.76 -3.16", "O -1.74 -0.76 3.16", "Ga -0.19 0.79 -3.81", "Ga 0.19 -0.79 3.81", "O -3.56 0.76 1.45", "O 3.56 -0.76 -1.45", "O 2.76 2.39 1.51", "O -2.76 -2.39 -1.51", "O 1.22 3.81 -0.62", "O -1.22 -3.81 0.62", "O -1.70 2.24 3.17", "O 1.70 -2.24 -3.17", "Ga 1.68 3.83 1.15", "Ga -1.68 -3.83 -1.15", "Ga -1.53 3.77 1.75", "Ga 1.53 -3.77 -1.75", "O 3.52 2.31 -1.46", "O -3.52 -2.32 1.46", "O 0.33 3.73 2.44", "O -0.33 -3.73 -2.44"]}, "warnings_in_any_run_including_those_set_aside": {"cutoff_below_recommended": "The cutoff of 420 eV is below the recommended 500 eV.", "changed_orbitals": "An atom's p, d or f electrons moved to other orbitals or atoms between two SCF runs.", "changed_spin": "The magnetic moment of an atom or the cell changed by 0.2 Bohr magnetons between two SCF runs.", "lost_moment": "An atom or the cell lost its initial magnetic moment.", "neb_electronic_states": "The barrier may be based on energies from two different electronic states.", "neb_end_point": "The first end point is at least 0.372 eV higher than another geometry on the same side of the energy maximum, so the barrier from this end point is underestimated.", "band_order_not_read": "Two electronic states cross at the path's highest point.", "barrier_in_doubt": "The path is highest at an end point, so it has no barrier, to the accuracy of force_tolerance."}, "run_times": ["a first look at one charge, with several r²SCAN relaxations side by side, in our DFT code (91 atoms): 337 s on 16 vCPUs (AMD EPYC).", "a stretch of the search, which is many r²SCAN relaxations and elastic bands, in our DFT code, 10 runs (91 atoms): 1,468 to 6,656 s each on 16 vCPUs (AMD EPYC, Intel Xeon).", "r²SCAN single point, in our DFT code, 6 runs (91 atoms): 13 to 69 s each on 16 vCPUs (AMD EPYC, Intel Xeon).", "a stretch of the search, which is many r²SCAN relaxations and elastic bands, in our DFT code, 3 runs (241 atoms): 3,483 to 6,813 s each on 32 vCPUs (AMD EPYC).", "r²SCAN single point, at the higher cutoff and on the finer mesh, in our DFT code, 6 runs (241 atoms): 548 to 730 s each on 16 vCPUs (AMD EPYC).", "relaxations in r²SCAN and then in HSE06, in our DFT code, 3 runs (91 atoms): 228 to 255 s each on 16 vCPUs (AMD EPYC).", "elastic bands in r²SCAN and then in HSE06, with their ends' relaxations, in our DFT code, 3 runs (91 atoms): 1,033 to 1,362 s each on 16 vCPUs (AMD EPYC).", "HSE06 single point, in our DFT code (91 atoms): 157 s on 16 vCPUs (AMD EPYC)."]}